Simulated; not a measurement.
{"formula": "NSe2Cl3", "space_group": "P2_1/c", "property": "Bader charges", "method": {"name": "r²SCAN+rVV10, with Bader's analysis of the density", "program": "our DFT code", "known_error": "In our tests on over 100 crystals, our DFT code's and VASP's mean charges of an element differed by 0.01 e in the median, and by about 0.3 e at most, in perchlorates, where our DFT code's match a calculation with all the electrons."}, "notes": ["Sites are numbered by element in the order of the structure's list, and are given only where an element's atoms differ by 0.05 e or more.", "A Bader charge is not an oxidation state: in a salt it's usually smaller, and in an alloy it also counts how the atoms share the space.", "Our own script averages the atoms' charges, and gives any maximum of the density on a bond between two like atoms of a non-metal or metalloid to those atoms."], "caution": "The crystal's structure or ground state is in some doubt; see the notes after the results.", "structure": {"cell": {"a": 8.906, "b": 8.66, "c": 7.685, "beta": 92.74}, "sites": [["N", "4e", 0.2186, 0.0013, 0.3056], ["Se", "4e", 0.2801, 0.5277, 0.5977], ["Se", "4e", 0.3209, 0.1154, 0.4553], ["Cl", "4e", 0.1004, 0.6866, 0.5109], ["Cl", "4e", 0.1598, 0.0882, 0.6667], ["Cl", "4e", 0.5152, 0.1627, 0.2083]], "relaxed_in": "r²SCAN+rVV10", "starting_structure": "a calculated one from the Materials Project"}, "values": {"mean_charges_e": {"N": -0.99, "Se": 1.11, "Cl": -0.41}, "charges_of_unlike_sites_e": {"Cl1": -0.31, "Cl2": -0.36, "Cl3": -0.56}, "mean_basin_volumes_Å3": {"N": 15.7, "Se": 21.4, "Cl": 29.8}}, "ground_state": {"method": "r²SCAN+rVV10", "program": "our DFT code", "energy_above_hull_meV_per_atom": 266, "magnetic_order": "none"}, "notes_on_the_results": {"notes": ["The remaining notes are on the crystal's structure and ground state.", "In our tests on crystals of molecules, so narrow a gap in r²SCAN+rVV10 was typically 25 to 40% narrower than HSE06's, which may itself be too narrow."]}, "run_times": {"this_property": ["Our DFT code, r²SCAN+rVV10 single point with Bader charges (24 atoms, 72 k-points): 23 s on 16 vCPUs (Intel Xeon)."]}}